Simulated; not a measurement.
{"formula": "ZnGa2Te3Se", "space_group": "P1", "property": "effective masses", "method": {"name": "r²SCAN+rVV10 without spin–orbit coupling or phonons, as the bare bands' conductivity masses, averaged over each edge's carriers at 300 K", "program": "The DFT code and BoltzTraP2 26.3.1", "known_error": "In our tests against HSE06 with spin–orbit coupling, r²SCAN's mean masses were 8% off for the electrons of 12 semiconductors and 13% off for the holes of nine, which were mostly too light."}, "notes": ["A carrier's mass is the harmonic mean over directions.", "The distance to the next band is the least at one k-point, among the states within 0.1 eV of the edge.", "Spin–orbit coupling on its heavy atoms can change the masses markedly.", "Coordinates of k are in the reciprocal axes of the conventional cell.", "The remaining notes are on the crystal's structure and ground state.", "The gap in r²SCAN+rVV10 is typically 20 to 30% too narrow, by our tests.", "With spin–orbit coupling a gap in r²SCAN+rVV10 is usually too narrow, so it needn't be nearer the real one than the gap without."], "values": {"electron_mass_mₑ": 0.22, "electron_masses_by_direction_mₑ": {"at 11° from [11−1]": 0.17, "at 22° from [011]": 0.19, "at 24° from [1−11]": 0.42}, "electron_density_of_states_mass_mₑ": 0.23, "effective_density_of_conduction_states_at_300_K_per_cm3": 2.7e+18, "conduction_bottom_at": "zone-boundary point k = (0.5, 0.5, −0.5)", "distance_to_the_next_conduction_band_eV": 0.56, "hole_mass_mₑ": 0.48, "hole_masses_by_direction_mₑ": {"along [110]": 0.26, "at 13° from [011]": 0.52, "at 23° from [1−10]": 2.1}, "hole_density_of_states_mass_mₑ": 1.0, "effective_density_of_valence_states_at_300_K_per_cm3": 2.6e+19, "valence_top_at": "Γ", "distance_to_the_next_valence_band_eV": 0.02}, "structure": {"cell": {"a": 5.868, "b": 5.879, "c": 7.085, "alpha": 114.37, "beta": 113.48, "gamma": 90.86}, "sites": [["Zn", "1a", 0, 0, 0], ["Ga", "1a", 0.5206, 0.5226, 0.0012], ["Ga", "1a", 0.7549, 0.2819, 0.5158], ["Te", "1a", 0.1411, 0.121, 0.735], ["Te", "1a", 0.3788, 0.88, 0.2753], ["Te", "1a", 0.9136, 0.4189, 0.2733], ["Se", "1a", 0.6231, 0.6417, 0.7478]], "relaxed_in": "r²SCAN+rVV10", "starting_structure": "a calculated one from the Open Quantum Materials Database"}, "ground_state": {"method": "r²SCAN+rVV10", "program": "dft", "energy_above_hull_meV_per_atom": 12, "magnetic_order": "none"}, "run_times": {"this_property": ["r²SCAN+rVV10 single point with band energies, 5 runs (7 atoms, 4×4×4 k-mesh): from 14 s (bands at 148 k-points) to 17 s (bands at 275 k-points) on 16 vCPUs (AMD EPYC), summing to 75 s.", "BoltzTraP2, band interpolation and Boltzmann transport (7 atoms, 5 bands, 679 irreducible k-points): 9 s on 4 vCPUs (Intel Xeon).", "Together these used 21 vCPU-minutes."]}}